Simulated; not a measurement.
{"formula": "V2MoCr2", "space_group": "R-3m", "property": "optical response and colour of a metal", "method": {"name": "r²SCAN", "program": "dft", "known_error": "In our tests on 21 metals, its reflectance near 633 nm missed the measured one by 4 percentage points in the median, but by 19 to 28 in copper, TiN and AuAl₂, and in an earlier test by 38 in VN."}, "notes": ["The spectrum is that of independent particles, without local fields or spin–orbit coupling. The free electrons' damping isn't calculated, but taken as 0.1 eV. The transitions between bands are smeared by 0.1 eV, and their lifetimes, which would smooth peaks and dips, are left out.", "A reflectance is a flat surface's at normal incidence, and the colour is that of its mirror reflection in daylight. They and ε are means over polarisations. The film is free-standing and has that mean ε, and the sunlight is AM1.5G. The sphere is far smaller than the wavelength, and a value for a range is a mean over photon energy. The dip is the lowest clear local minimum from 390 to 750 nm, and its place is only rough.", "These are the figures of the magnetic order that is given, and can change much with that order. The plasma energy and colour can be far off if the moments are false.", "The lowest plasmon is taken as the first energy at which ε₁ rises through zero with an ε₂ under 2, or under 5 if that zero is sharp. The strongest peak of energy loss can lie far higher. Over 8 eV ε₁ often grazes zero, so the plasmon can be many eV wide, and another zero could have counted. Its energy hasn't been tested against measurement.", "The remaining notes are on the crystal's structure and ground state.", "r²SCAN puts the magnetic metals Cr, Fe and Co too low in energy beside many of their compounds, so one that has been made can seem unstable, most of all where that element is among its competing phases."], "caution": "The crystal's structure or ground state is in some doubt; see the notes after the results.", "values": {"unscreened_plasma_energy_of_free_electrons_eV": 5.42, "least_unscreened_plasma_energy_over_polarisations_eV": 4.97, "polarisation_of_plasmon_and_onset": "across c", "lowest_plasmon_eV": 10.89, "interband_onset_eV": null, "reflectance_percent": {"450 nm": 58, "550 nm": 61, "633 nm": 60, "650 nm": 60}, "permittivity_at_633_nm": {"ε1": 3.5, "ε2": 33}, "dip_in_reflectance": {"wavelength_nm": 430, "reflectance_percent": 58}, "interband_ε2": {"0.5 eV": 113, "0.75 eV": 53, "1 eV": 47, "1.25 eV": 38, "1.5 eV": 29, "2 eV": 33, "3 eV": 27, "5 eV": 12}, "colour_CIELAB": {"L*": 82, "a*": -1, "b*": 2, "C*": 2}, "sunlight_absorbed_by_an_opaque_piece_percent": 35, "daylight_through_a_10_nm_film_percent": 13, "width_of_hyperbolic_range_eV": 0.0, "absorption_of_a_small_sphere_in_water_um2_per_um3": {"400 to 700 nm": 8.8, "700 to 1350 nm": 3.9}, "mean_interband_ε2_from_800_to_2500_nm": 49}, "structure": {"cell": {"a": 4.197, "c": 12.72}, "sites": [["V", "6c", 0, 0, 0.2027], ["Mo", "3a", 0, 0, 0], ["Cr", "6c", 0, 0, 0.4031]], "relaxed_in": "r²SCAN", "starting_structure": "a calculated one from the Alexandria database"}, "ground_state": {"method": "r²SCAN", "program": "dft", "energy_above_hull_meV_per_atom": 103, "magnetic_order": "antiferromagnetic", "kind_of_order_is_decided_in_this_method": false}, "notes_on_the_results": {"notes": ["The free electrons' plasma energy is 5.42 eV (5.6 across c and 5.0 along c). The plasmon is given for light polarised across c, where the crystal conducts best. That polarisation's ε₁ first rises through zero at 1.54 eV, but with an ε₂ of 29 that is too damped to count as a plasmon. The lowest zero that is sharp, or has little loss, is the plasmon at 10.89 eV.", "Up to 8 eV, the mean ε₂ of the transitions between bands has a local peak of 4.5 at 7.6 eV. For light polarised across c, the ε₂ of the transitions between bands is already over 1 at 0.3 eV, the lowest energy that is looked at, so no onset is given. A clear window, in which it stays under 1 just above the plasmon, is looked for only where the plasmon lies under 5 eV.", "The absorption of a small sphere of it in water has no strong, clear peak between 0.5 and 5 eV, but rises to 26 μm² per μm³ by 5 eV. The sphere's plasmon needs ε₁ near −3.5 and a small ε₂.", "From 2.61 eV to 2.96 eV, ε₁ is negative for one polarisation and positive for another, and that is the widest of several such stretches. But to count as hyperbolic it has to be larger in size than ε₂ in both, and no such range is 0.05 eV wide. Within that stretch it comes nearest at 2.79 eV, where ε is −1.1 + 26i across c and 1.2 + 27i along c.", "The remaining notes are on the crystal's structure and ground state.", "The magnetic order is undecided, since the lowest states are too close to rank with confidence. DFT often gives a metal weak moments that the real one lacks, so this one's may not be real."]}, "run_times": {"this_property": ["r²SCAN single point with independent-particle optics (10 atoms, 800 k-points, 162 bands, k·p interpolation between the k-points, spin-polarised): 85 s on 16 vCPUs (AMD EPYC)."]}}